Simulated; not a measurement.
{"formula": "AgCuHgSiS4", "space_group": "I-4", "property": "point defect", "of": {"defect": "interstitial H"}, "method": {"name": "HSE06 supercell at one k-point, with the atoms held where r²SCAN left them after a search in PBEsol, and corrected for its size", "program": "VASP 6.6.1, with our DFT code for the band gap and the permittivities, and pydefect 0.10.1 for the correction", "known_error": "Hydrogen's levels were 0.09 eV from measured ones on average in eight semiconductors."}, "notes": ["Charges from +1 to −1 were calculated, in a supercell of 48 atoms whose images lie 10.3 Å apart. There, at one mean-value k-point, away from Γ, VASP relaxed eleven defect structures with PBEsol, and then, with r²SCAN, the best at each charge that the defect held. A relaxation stops, often at its first step in the second functional, once it is predicted to gain under 4 meV more in the first or 8 meV in the second, and that gain is counted. One that runs out of steps may have up to 50 meV left. The size correction (after Kumagai and Oba) uses a static permittivity of 10.4 to 15.5 by axis.", "Only its likeliest places were calculated, so a lower one may have been missed. Only the nearest neighbours are listed, so longer bonds may be left out.", "The remaining notes are on the crystal's structure and ground state.", "r²SCAN puts Cu's and Ag's filled d levels too high, so such a compound's gap is typically 0.6 to 1.1 eV too narrow, and can close."], "caution": "Some of these results are doubtful; see the notes after them.", "values": {"host_band_gap_eV": 1.46, "stable_charges": [1, -1], "further_charges_may_be_stable": true, "transition_levels": [{"charges": "+1/-1", "above_valence_band_eV": 1.44, "below_conduction_band_eV": 0.02}]}, "structure": {"cell": {"a": 5.574, "c": 10.657}, "sites": [["Ag", "2a", 0, 0, 0], ["Cu", "2b", 0, 0, 0.5], ["Hg", "2c", 0, 0.5, 0.25], ["Si", "2d", 0, 0.5, 0.75], ["S", "8g", 0.197, 0.2662, 0.6277]], "relaxed_in": "r²SCAN", "starting_structure": "a calculated one from the Open Quantum Materials Database"}, "ground_state": {"method": "r²SCAN", "program": "our DFT code", "energy_above_hull_meV_per_atom": 7, "magnetic_order": "none"}, "notes_on_the_results": {"notes": ["VASP then ran HSE06 on three of the defect's structures and on the perfect cell, with the atoms held. Those are the states that were stable in r²SCAN or might become so, and the hybrid hasn't tested any other charge. The valence-band top is the perfect cell's highest level, moved by r²SCAN's step from its k-point to the true top, and the gap of 1.5 eV is HSE06's by our DFT code. These values leave out spin–orbit coupling, which narrows the ground state's gap by 0.03 eV.", "As the Fermi level rises through the gap, the defect's charge goes from +1 to −1. (+1/−1) lies 1.44 eV above the valence-band top and 0.02 eV below the conduction-band bottom. It takes more than one electron at once, but there the charge 0 lies 0.01 eV higher by a hydrogen-like estimate, so near that a negative U isn't shown.", "Counting from the valence-band top, the study from r²SCAN's energies, in the same gap, has (+1/−1) at 1.35 eV.", "At a charge of +1, it has 1 S at 1.34 Å, and one Cu atom has moved 0.8 Å away from it. At a charge of −1, it has 1 Hg at 1.62 Å.", "The level (+1/−1) lies so near the conduction-band bottom that the charge −1 may not be stable."]}, "run_times": {"this_property": ["Our DFT code, r²SCAN single point (8 atoms, 4×4×4 k-mesh): 6 s on 4 vCPUs (AMD EPYC).", "Our DFT code, HSE06 single point with band energies (8 atoms, 5×5×5 k-mesh, bands at 2 k-points): 60 s on 16 vCPUs (AMD EPYC).", "Our DFT code, r²SCAN single point with band energies (8 atoms, 128 k-points, bands at 4 k-points): 11 s on 4 vCPUs (AMD EPYC).", "Our DFT code, r²SCAN DFPT Γ-point phonons, permittivity and Born charges with their ground state (8 atoms, 245 k-points, 980-point k-mesh for the density and further k-points of its own for the field's response): 62 s on 16 vCPUs (AMD EPYC).", "pydefect, finite-size charge corrections, 13 runs: 2 to 3 s each on 4 vCPUs, summing to 28 s.", "Its runs, timed or not, include those on the perfect crystal, and the semilocal search for the defect's structures."]}}